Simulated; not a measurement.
{"series": "Crystals of M2(C4H10N2O2)(Me)4 (C4H10N2O2 is CN([O-])CCN(C)[O-]; Me is [CH3-])", "what_changes": "the metal M, or the crystal's form", "about": "These values are gathered from the members' own records, and the series may have further members that aren't given here. A pair of members is compared in the methods that have both. The methods disagree on it if two put it in opposite orders, each by more than any stated margin, and it's otherwise too close to tell if one is within that margin. Signs are counted likewise. A percentage is null where the mean size is within the margin. Agreement between methods doesn't show that they're right.", "quantities": [{"quantity": "the static energy of sublimation, in kJ/mol", "methods_and_checks": ["Plane-wave PAW DFT in VASP 6.6.1, at 520 eV, without spin–orbit coupling. rev-vdW-DF2 relaxed the crystal, with its cell and in its starting symmetry unless a mode at Γ proved clearly unstable, and the free molecule. r²SCAN-D4, r²SCAN+rVV10 and, in all but the dearest crystals, PBE0-D4 are single points on those structures. The compound is taken to stay this crystal and to evaporate whole: melting, other crystal forms, the loss of a ligand and decomposition weren't calculated, so a value doesn't show that it can be sublimed. In a check against measurements, rev-vdW-DF2 met our marks for enthalpies and temperatures, but missed our mark for changes between like compounds. They're mostly halides, carbonyls, cyclopentadienyls and β-diketonates, with no amide or alkoxide. Some vibrations, single points and gases' shapes were redone after its first scores. On 69 measured crystals the enthalpy's mean error was 13% in rev-vdW-DF2, 13% in r²SCAN-D4, 19% in r²SCAN+rVV10 and 11% in PBE0-D4, with biases of +8%, +3%, +17% and +3%. Part of that is the measurements', as two of one compound differ by 13% on average, in the 39 that have several. In rev-vdW-DF2 the change between 92 like pairs was off by 14 kJ/mol (81% of its mean size), with the right sign in 40 of the 53 changes of 10 kJ/mol or more. On 29, the kelvins at which a measured pressure is reached were off by 8%, 12%, 8% and 12%, in that order of methods, and the pressures by a mean 1.0, 1.6, 1.0 and 1.7 powers of ten. For the 16 metal-organics, hypothetical packings included, log10 of the calculated pressure over the measured one averaged +1.2, +1.9, +0.1 and +2.4, and 9 M(acac)3's entropies of sublimation were 12 to 20% too high, which r²SCAN+rVV10's high enthalpies offset. Hypothetical packings were off by 24% in 25 enthalpies and 15% in 6 temperatures, in rev-vdW-DF2. The worst temperature, ZrBr4's, was off by -44%."], "members": [{"member": "Ga2(C4H10N2O2)(Me)4 in Pbcn, COD 7003667", "rev-vdW-DF2": 106.3, "r²SCAN-D4": 103.3, "r²SCAN+rVV10": 110.8, "PBE0-D4": 104.4}, {"member": "In2(C4H10N2O2)(Me)4 in Pbcn, hypothetical, packed as its analogue in COD 7003667", "note": "In is larger than Ga, and has few and small ligands here, so the real compound may well form bridges, and be far less volatile.", "rev-vdW-DF2": 108.8, "r²SCAN-D4": 102.9, "r²SCAN+rVV10": 115.4, "PBE0-D4": 101.8}], "agreement": {"margin": 2.0, "all methods": {"on_each_member's_sign": {"agree": 2, "disagree": 0}, "on_each_pair's_order": {"agree": 0, "disagree": 1}}, "r²SCAN-D4 against rev-vdW-DF2": {"on_each_member's_sign": {"agree": 2, "disagree": 0}, "on_each_pair's_order": {"agree": 0, "disagree": 0, "too_close_to_tell": 1}, "mean_difference": -4.45, "mean_absolute_difference_as_percent_of_the_mean_size": 4.1, "mean_absolute_difference_in_changes_between_members_as_percent_of_their_mean_size": 116.0}, "r²SCAN+rVV10 against rev-vdW-DF2": {"on_each_member's_sign": {"agree": 2, "disagree": 0}, "on_each_pair's_order": {"agree": 1, "disagree": 0}, "mean_difference": 5.55, "mean_absolute_difference_as_percent_of_the_mean_size": 5.2, "mean_absolute_difference_in_changes_between_members_as_percent_of_their_mean_size": 84.0}, "PBE0-D4 against rev-vdW-DF2": {"on_each_member's_sign": {"agree": 2, "disagree": 0}, "on_each_pair's_order": {"agree": 0, "disagree": 1}, "mean_difference": -4.45, "mean_absolute_difference_as_percent_of_the_mean_size": 4.1, "mean_absolute_difference_in_changes_between_members_as_percent_of_their_mean_size": 204.0}}}]}